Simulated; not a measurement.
{"title": "First ligand exchange, on hydroxylated rutile SnO₂(110), with 4.7 terminal OH and 4.7 bridging OH per nm²: SnMe(NMe₂)₃ binds at O–H and loses Me as CH₄", "sort": "first ligand exchange", "process": "Steps of this sort occur in a precursor's half-cycle of atomic layer deposition. These molecules and this surface are one of many combinations that were calculated for comparison, and need not be a working process.", "equation": "O–H* + SnMe(NMe₂)₃ → O–Sn(NMe₂)₃* + CH₄", "notation": "A star marks what is bound to the surface. Me is methyl and NMe₂ is dimethylamido.", "surface": "hydroxylated rutile SnO₂(110), with 4.7 terminal OH and 4.7 bridging OH per nm²", "molecules": ["SnMe(NMe₂)₃, tris(dimethylamido)(methyl)tin", "CH₄, methane"], "series": [{"series": "on several surfaces: SnMe(NMe₂)₃ binds at X–H and loses Me as CH₄", "what_changes": "the surface", "here": "hydroxylated rutile SnO₂(110), with 4.7 terminal OH and 4.7 bridging OH per nm²"}, {"series": "on hydroxylated rutile SnO₂(110), with 4.7 terminal OH and 4.7 bridging OH per nm²: Sn(NMe₂)₃L binds at O–H and loses L as HL", "what_changes": "the ligand L", "here": "Me"}, {"series": "on hydroxylated rutile SnO₂(110), with 4.7 terminal OH and 4.7 bridging OH per nm²: a precursor of Sn binds at O–H and loses Me as CH₄", "what_changes": "the rest of the precursor", "here": "SnMe(NMe₂)₃"}, {"series": "on hydroxylated rutile SnO₂(110), with 4.7 terminal OH and 4.7 bridging OH per nm²: SnMe(NMe₂)₃ binds at O–H and loses L as HL", "what_changes": "which ligand L reacts", "here": "Me"}], "method": {"slab": "The slab was cut from the bulk crystal, with 4 trilayers, of which the lowest 2 are held. Water was split on it, at places that were sought with the learned potential PET-MAD and ranked in r²SCAN+rVV10. Its back has the same ending, which is held too. The cell has r²SCAN+rVV10's own lattice constants. Binding on this face changes with the number of layers. On the bare slab, split water is bound about 0.1 eV (6%) more weakly than with five or six. For this record DFT relaxed all but the 90 held atoms of the slab's 180 (Sn₄₈H₂₄O₁₀₈), in a periodic cell of 11.71 by 11.71 Å at 70° (1.29 nm²) that is 35 Å high.", "dft": "Plane-wave PAW DFT in our DFT code, with a cutoff of 540 eV (around which the plane waves fade out), the Γ point alone, Gaussian smearing of 0.01 eV and a dipole correction. Each gas is one molecule in a box, at the same cutoff. Structures were converged on r²SCAN+rVV10's own forces, to 0.03 eV/Å unless a doubt says otherwise, by our optimiser, in which a learned potential only chooses the next point. Each energy is then a single point with a search for lower electronic states, magnetic ones included. The values in HSE06-D3(BJ), rev-vdW-DF2 and RPBE are such single points on r²SCAN+rVV10's structures, and not those methods' own minima or saddles. RPBE has no dispersion term, so can put a state that dispersion binds, as it does a large adsorbed molecule, far too high.", "search": "Paths were searched with the potential PET-MAD (PET-MAD-S 1.6, learned from r²SCAN without spin), with D3(BJ) added. From 14 choices of reacting atoms it relaxed 276 poses with the bonds half made, tried to climb from 33 of them to saddles, and drove the bonds from 20 other starts, and found 34 paths, repeats included. The choices were of these sorts: at an OH bonded to one Sn, with that group's own hydrogen; at an OH bonded to two Sn, with that group's own hydrogen; at an OH bonded to two Sn, with the proton of a neighbour, an OH bonded to one Sn; at an OH bonded to one Sn, with the proton of a neighbour, an OH bonded to one Sn; at an OH bonded to one Sn, with the proton of a neighbour, an OH bonded to two Sn; at an OH bonded to two Sn, with the proton of a neighbour, an OH bonded to two Sn; at an OH bonded to two Sn, with that group's own hydrogen, from a start that also touches an OH bonded to one Sn; at an OH bonded to one Sn, with that group's own hydrogen, from a start that also touches an OH bonded to two Sn; and 3 more. A second learned potential made 188 further searches for saddles and relaxed 200 poses of the adsorbed gas. The path that is given began as the second potential's proposal. 10 of the lowest paths were then tried in DFT. The record gives one that runs downhill from the gas if there is one, and otherwise the lowest, preferring those without side reactions. Each saddle has a negative curvature in DFT, and was followed down on both sides. A lower path, or another reaction altogether, may exist. Any barrier between the gas and the path's start wasn't searched for in DFT.", "zero_point_terms": "They are harmonic, from the vibrations of 17 atoms at and around the reacting bonds, with all the others held. Each is for r²SCAN+rVV10's own states, and needn't suit a method whose value is between others. None is given for a value whose free molecule isn't wholly among those atoms.", "warnings": "The optimiser's points go through the program's interface for dynamics, which can warn of a trajectory's energy whenever the search jumps to an unrelated structure. A real change of electronic state at a given structure shows against its single point, and is then listed as a doubt."}, "known_errors": ["This sort of step missed our check against measurements. Against 4 measured apparent activation energies, of silanes with silica's OH and of water with Al–CH₃, with zero-point terms added, r²SCAN+rVV10 was off by 0.27 eV on average (31% of their mean size), and too low in 2. On the same structures the error was 0.26 eV (30%) in HSE06-D3(BJ), 0.28 eV (33%) in rev-vdW-DF2, 0.48 eV (56%) in RPBE. Of 5 differences over 0.3 eV between those cases, r²SCAN+rVV10 had the right sign in 3, and was off by 0.45 eV (55%) on average. One reference was measured in supercritical CO₂, and one is our slope through two measured rates. No barrier of a metal precursor, or on a nitride, was checked. As a rough test of energies, one molecule's ligand exchanges in r²SCAN+rVV10 released this share of a whole cycle's measured heat, which includes the film's condensation: 72% for Al₂O₃.", "In 97 random steps of this kind, searched with one potential, a second search with twice the tries found a path more than 0.1 eV lower, or one with no barrier, in 16, where barriers averaged 0.9 eV. Three slower ones hadn't ended, and neither search can find a mechanism that wasn't among its routes.", "On our structures, mostly of non-metals, VASP's single points repeated 133 of r²SCAN+rVV10's barriers to 0.008 eV on average (1% of their mean size), and 159 reaction energies to 0.012 eV (1%). A finer k-mesh moved such values by under 0.01 eV on average (under 1%), and by 0.17 eV at most.", "Energies are electronic ones, extrapolated to no smearing, with no zero-point, thermal or entropy terms and no spin–orbit coupling. They hold for this slab and coverage, and the slab's size wasn't varied for this case."], "doubts": ["Some of these results are doubtful; see the notes after them."], "reacting_bonds": {"site_and_mechanism": "at an OH bonded to one Sn, with the proton of a neighbour, an OH bonded to two Sn", "bonds_to_form": ["H167–C182", "Sn181–O174"], "bonds_to_break": ["O161–H167", "Sn181–C182"]}, "outcome": "One saddle was found on the path.", "values": [{"quantity": "barrier", "definition": "The energy of the saddle less that of the path's start.", "eV": {"HSE06-D3(BJ)": 1.43, "rev-vdW-DF2": 1.41, "RPBE": 2.02}, "zero_point_term_to_add_eV": {"r²SCAN+rVV10": -0.12}}, {"quantity": "saddle's energy from the gas", "definition": "The energy of the saddle less that of the reactants apart. It's negative where the saddle lies below the gas's level.", "eV": {"r²SCAN+rVV10": 0.24, "HSE06-D3(BJ)": 0.38, "rev-vdW-DF2": 0.48, "RPBE": 2.47}, "agreement": "The slab's 3 methods with dispersion agree on the sign, and span 0.24 eV, or 100% of r²SCAN+rVV10's value. RPBE, without dispersion, has the same sign as r²SCAN+rVV10."}, {"quantity": "reverse barrier, with further reactions", "definition": "The energy of the saddle less that of the path's end. It isn't that of the equation as written, since other bonds have changed too (in the path's end, H166–N205 formed).", "eV": {"r²SCAN+rVV10": 2.53, "HSE06-D3(BJ)": 2.56, "rev-vdW-DF2": 2.38, "RPBE": 2.44}, "agreement": "The slab's 3 methods with dispersion span 0.18 eV, or 7% of r²SCAN+rVV10's value.", "zero_point_term_to_add_eV": {"r²SCAN+rVV10": -0.13}}, {"quantity": "largest rise", "definition": "Each method's own largest rise from one state to a later one, between the reactants and the products, among the states that it calculated. In r²SCAN+rVV10 it's from the path's start to the saddle.", "eV": {"HSE06-D3(BJ)": 1.43, "rev-vdW-DF2": 1.41, "RPBE": 2.47}, "zero_point_term_to_add_eV": {"r²SCAN+rVV10": -0.12}}, {"quantity": "adsorption energy", "definition": "The energy of the path's start less that of the reactants apart. It's negative where the gas binds, before it reacts. Only places near the reacting sites were searched.", "eV": {"HSE06-D3(BJ)": -1.05, "rev-vdW-DF2": -0.92, "RPBE": 0.45}}, {"quantity": "reaction energy, with further reactions", "definition": "The energy of the products apart less that of the reactants apart. It's negative where the step releases energy. The surface after was relaxed from this path's end, and may not be in its lowest form. It isn't that of the equation as written, since other bonds have changed too (in the surface after the step, H166–N205 formed).", "eV": {"r²SCAN+rVV10": -2.06, "HSE06-D3(BJ)": -1.94, "rev-vdW-DF2": -1.69, "RPBE": -0.13}, "agreement": "The slab's 3 methods with dispersion agree on the sign, and span 0.37 eV, or 18% of r²SCAN+rVV10's value. RPBE, without dispersion, has the same sign as r²SCAN+rVV10."}, {"quantity": "reaction energy to the lowest product found", "definition": "The same equation's energy, to the lowest product of a separate search over sites and conformers, which a learned potential proposed and DFT relaxed. No path to that product was calculated. This case's series take this value. Its route or site, before it relaxed: at an OH bonded to two Sn, with the proton of a neighbour, an OH bonded to one Sn. In it O161 is bonded to Sn150, Sn181 and Sn147; H167 is bonded to O174; O174 is bonded to H167, Sn144 and Sn181; Sn181 is bonded to N205, O161, N196, N187 and O174.", "eV": {"HSE06-D3(BJ)": -1.4, "rev-vdW-DF2": -1.21, "RPBE": 0.46}}, {"quantity": "reaction energy before anything leaves, with further reactions", "definition": "The energy of the path's end less that of the reactants apart. It isn't that of the equation as written, since other bonds have changed too (in the path's end, H166–N205 formed).", "eV": {"r²SCAN+rVV10": -2.29, "HSE06-D3(BJ)": -2.19, "rev-vdW-DF2": -1.9, "RPBE": 0.03}, "agreement": "The slab's 3 methods with dispersion agree on the sign, and span 0.39 eV, or 17% of r²SCAN+rVV10's value."}, {"quantity": "desorption energy of what leaves, with further reactions", "definition": "The energy of the products apart less that of the path's end. It includes the surface's relaxation afterwards, and no barrier to it was searched for. It isn't that of the equation as written, since other bonds have changed too (in the surface after the step, H166–N205 formed; in the path's end, H166–N205 formed).", "eV": {"r²SCAN+rVV10": 0.23, "HSE06-D3(BJ)": 0.24, "rev-vdW-DF2": 0.2, "RPBE": -0.16}, "agreement": "The slab's 3 methods with dispersion agree on the sign, and span 0.04 eV, or 17% of r²SCAN+rVV10's value. RPBE, without dispersion, has the opposite sign to r²SCAN+rVV10.", "zero_point_term_to_add_eV": {"r²SCAN+rVV10": -0.04}}], "rate_constants": {"about": "log₁₀ of rates in s⁻¹ over one saddle at one site, by harmonic transition-state theory. Each takes its method's energies, and r²SCAN+rVV10's quantum vibrations of the atoms that the zero-point terms cover, with those under 50 cm⁻¹ raised to that. The spread is that of the methods with dispersion. It isn't the whole error, since tunnelling, other paths, anharmonic motion and the other atoms' entropy are left out. None is given where a barrier is too low for the theory, or from a molecule that the method binds by under 3kT. They haven't been checked against measurements, and aren't rates of growth or etching.", "tables": [{"of": "From the path's start over the saddle. The molecule can desorb instead, so this doesn't rank gases by how readily they react.", "rates": [{"celsius": 100, "log10_per_second": {"r²SCAN+rVV10": -3.3, "HSE06-D3(BJ)": -5.4, "rev-vdW-DF2": -5.1, "RPBE": null}, "spread_in_decades": 2.1}, {"celsius": 200, "log10_per_second": {"r²SCAN+rVV10": 0.0, "HSE06-D3(BJ)": -1.7, "rev-vdW-DF2": -1.4, "RPBE": null}, "spread_in_decades": 1.7}, {"celsius": 300, "log10_per_second": {"r²SCAN+rVV10": 2.2, "HSE06-D3(BJ)": 0.8, "rev-vdW-DF2": 1.0, "RPBE": null}, "spread_in_decades": 1.4}, {"celsius": 400, "log10_per_second": {"r²SCAN+rVV10": 3.7, "HSE06-D3(BJ)": 2.5, "rev-vdW-DF2": 2.7, "RPBE": null}, "spread_in_decades": 1.2}]}]}, "states": {"about": "All of these are r²SCAN+rVV10's, unless a key names another method. An atom's number is its place in the cell, and a bonded neighbour is any atom within about 1.3 times the sum of the covalent radii, which at a saddle can be a mere contact. Energies count from the surface before the step, with any arriving gas far away. An imaginary wavenumber is from DFT's curvature along a direction that the optimiser's model gave, so its size is a lower limit. Stiff vibrations are the harmonic ones above 1300 cm⁻¹, of the atoms around the reacting bonds alone. A slab's gap and edges are those of the whole thin slab at its k-points, surface states and underside included, so they aren't the material's own. Where a molecule has no bound empty level, its LUMO is a state of its box. The dipole is the whole cell's, and is positive where its positive end is on top.", "in_order": [{"state": "the surface before the step", "is": "a minimum", "lengths_Å": {"O161–H167": 1.0}, "stiff_vibrations_per_cm": [2992, 3012, 3734], "bonded_neighbours_Å": {"O161": "H167 1.00, Sn150 2.10, Sn147 2.11", "H167": "O161 1.00", "O174": "H175 0.97, Sn144 2.02"}, "bader_charges_e": {"H167": 0.64, "O174": -1.24}, "gap_eV": {"r²SCAN+rVV10": 2.29, "HSE06-D3(BJ)": 3.39}, "band_edges_from_the_vacuum_eV": {"r²SCAN+rVV10": {"highest_filled": -7.49, "lowest_empty": -5.2}, "HSE06-D3(BJ)": {"highest_filled": -8.39, "lowest_empty": -5.0}}, "dipole_e_Å": -0.01}, {"state": "the arriving gas", "is": "a molecule of SnC₇H₂₁N₃", "lengths_Å": {"Sn181–C182": 2.14}, "stiff_vibrations_per_cm": [1454, 1457, 3054, 3142, 3145], "bonded_neighbours_Å": {"Sn181": "N205 2.03, N187 2.04, N196 2.04, C182 2.14", "C182": "H185 1.09, H184 1.09, H183 1.09, Sn181 2.14"}, "bader_charges_e": {"Sn181": 2.01, "C182": -0.4}, "homo_lumo_gap_eV": {"r²SCAN+rVV10": 3.96, "HSE06-D3(BJ)": 4.55}}, {"state": "the path's start", "is": "a minimum", "lengths_Å": {"H167–C182": 3.51, "Sn181–O174": 3.21, "O161–H167": 1.0, "Sn181–C182": 2.14}, "stiff_vibrations_per_cm": [1452, 1457, 2987, 3043, 3059, 3136, 3141, 3640], "bonded_neighbours_Å": {"O161": "H167 1.00, Sn147 2.10, Sn150 2.10", "H167": "O161 1.00", "O174": "H175 0.97, Sn144 2.03", "Sn181": "N196 2.04, N205 2.06, N187 2.06, C182 2.14", "C182": "H184 1.09, H185 1.09, H183 1.09, Sn181 2.14"}, "bader_charges_e": {"O161": -1.28, "H167": 0.64, "O174": -1.24, "Sn181": 2.0, "C182": -0.39, "sum over the atoms from the gas": 0.12}, "gap_eV": {"r²SCAN+rVV10": 0.06, "HSE06-D3(BJ)": 0.67}, "dipole_e_Å": 0.34}, {"state": "the saddle", "is": "a saddle", "energy_eV": 0.24, "lengths_Å": {"H167–C182": 1.46, "Sn181–O174": 2.16, "O161–H167": 1.2, "Sn181–C182": 2.43}, "angles_deg": {"O161–H167–C182": 159, "Sn181–C182–H167": 75, "C182–Sn181–O174": 85}, "imaginary_wavenumber_per_cm": 1125, "stiff_vibrations_per_cm": [1402, 1464, 1523, 3004, 3067, 3119, 3227, 3386], "bonded_neighbours_Å": {"O161": "H167 1.20, Sn147 2.05, Sn150 2.05", "H167": "O161 1.20", "O174": "H175 0.98, Sn144 2.11, Sn181 2.16", "Sn181": "N196 2.05, N205 2.06, N187 2.11, O174 2.16, C182 2.43", "C182": "H184 1.09, H183 1.09, H185 1.10, Sn181 2.43"}, "bader_charges_e": {"H167": 0.49, "Sn181": 2.18, "C182": -0.46}, "gap_eV": {"r²SCAN+rVV10": 0.22, "HSE06-D3(BJ)": 0.99}, "dipole_e_Å": 0.34}, {"state": "the path's end", "is": "a minimum", "energy_eV": -2.29, "lengths_Å": {"H167–C182": 1.09, "Sn181–O174": 2.09, "O161–H167": 6.57, "Sn181–C182": 4.73}, "bonded_neighbours_Å": {"O161": "Sn150 2.09, Sn147 2.11, Sn181 2.13", "H167": "C182 1.09", "O174": "H175 1.01, Sn181 2.09, Sn144 2.10", "Sn181": "N196 2.01, N187 2.06, N205 2.21, O174 2.09, O161 2.13", "C182": "H167 1.09, H184 1.09, H183 1.09, H185 1.09"}, "bader_charges_e": {"O161": -1.31, "H167": 0.0, "O174": -1.28, "Sn181": 2.33, "C182": -0.01}, "gap_eV": {"r²SCAN+rVV10": 0.55, "HSE06-D3(BJ)": 1.41}, "dipole_e_Å": 0.67, "other_bonds_since_the_reactants": "O161–Sn181 and H166–N205 formed, and O162–H166 parted"}, {"state": "the surface after the step", "is": "a minimum", "lengths_Å": {"Sn181–O174": 2.09}, "stiff_vibrations_per_cm": [1318, 1346, 1493, 2727, 2955], "bonded_neighbours_Å": {"O161": "Sn150 2.09, Sn147 2.11, Sn181 2.13", "O174": "H175 1.01, Sn181 2.09, Sn144 2.10", "Sn181": "N196 2.01, N187 2.05, N205 2.21, O174 2.09, O161 2.13"}, "bader_charges_e": {"O161": -1.31, "O174": -1.28, "Sn181": 2.33}, "gap_eV": {"r²SCAN+rVV10": 0.54, "HSE06-D3(BJ)": 1.41}, "band_edges_from_the_vacuum_eV": {"r²SCAN+rVV10": {"highest_filled": -4.78, "lowest_empty": -4.24}, "HSE06-D3(BJ)": {"highest_filled": -5.44, "lowest_empty": -4.04}}, "dipole_e_Å": 0.68, "other_bonds_since_the_reactants": "O161–Sn181 and H166–N205 formed, and O162–H166 parted"}, {"state": "the leaving gas", "is": "a molecule of CH₄", "lengths_Å": {"H167–C182": 1.09}, "bonded_neighbours_Å": {"H167": "C182 1.09", "C182": "H185 1.09, H184 1.09, H167 1.09, H183 1.09"}, "bader_charges_e": {"H167": -0.01, "C182": 0.02}, "homo_lumo_gap_eV": {"r²SCAN+rVV10": 9.74, "HSE06-D3(BJ)": 10.18}}]}, "structures": {"about": "Positions in Å of the reacting groups and the atoms that hold them, with the vacuum along +z. The slab is periodic in its plane, so two bonded atoms may be printed a cell apart. The minima and saddles are r²SCAN+rVV10's.", "the path's start": "Sn144 5.90 8.31 18.52; Sn147 2.68 10.13 18.43; Sn150 5.30 11.96 18.44; O161 4.07 10.91 19.79; H166 2.00 8.33 20.20; H167 4.60 10.16 20.20; O174 5.51 8.73 20.47; H175 4.84 8.08 20.76; Sn181 6.20 9.85 23.39; C182 4.48 8.58 23.33; H183 4.05 8.54 24.34; H184 4.76 7.57 23.03; H185 3.74 8.97 22.64; C186 8.01 7.70 22.28; N187 7.96 9.13 22.59; C188 9.19 9.55 23.26; H189 8.12 7.08 23.19; H190 7.12 7.40 21.74; H191 8.87 7.50 21.64; H192 9.15 10.60 23.54; H193 10.04 9.41 22.57; H194 9.40 8.97 24.17; C195 4.57 12.26 22.64; N196 5.90 11.69 22.58; C197 6.92 12.69 22.86; H198 3.80 11.50 22.47; H199 4.45 13.02 21.84; H200 4.35 12.76 23.60; H201 6.89 13.07 23.90; H202 7.92 12.29 22.67; H203 6.78 13.55 22.20; C204 7.10 9.05 26.13; N205 6.76 10.22 25.34; C206 5.92 11.13 26.09; H207 7.69 8.34 25.54; H208 7.71 9.34 27.00; H209 6.22 8.51 26.53; H210 5.65 11.99 25.48; H211 4.99 10.67 26.46; H212 6.46 11.51 26.97", "the saddle": "Sn144 5.90 8.31 18.52; Sn147 2.69 10.14 18.44; Sn150 5.28 11.95 18.50; O161 4.01 10.96 19.77; H166 1.97 8.34 20.21; H167 3.93 10.54 20.89; O174 5.54 8.42 20.60; H175 4.73 7.88 20.72; Sn181 5.71 9.65 22.37; C182 3.32 10.02 22.11; H183 3.37 10.42 23.13; H184 3.06 8.96 22.16; H185 2.46 10.53 21.67; C186 8.07 7.73 22.11; N187 7.76 9.11 22.47; C188 8.28 9.34 23.82; H189 7.65 7.01 22.82; H190 7.71 7.49 21.12; H191 9.16 7.60 22.11; H192 7.94 10.29 24.24; H193 9.38 9.37 23.79; H194 7.97 8.55 24.51; C195 4.94 12.65 22.52; N196 6.01 11.67 22.46; C197 7.27 12.29 22.86; H198 4.02 12.29 22.09; H199 5.24 13.54 21.95; H200 4.73 12.98 23.55; H201 7.27 12.57 23.93; H202 8.12 11.64 22.67; H203 7.42 13.21 22.29; C204 4.68 7.12 23.65; N205 5.18 8.44 23.96; C206 4.45 9.04 25.06; H207 5.23 6.68 22.81; H208 4.82 6.46 24.51; H209 3.60 7.10 23.40; H210 4.79 10.06 25.25; H211 3.36 9.07 24.91; H212 4.63 8.46 25.98", "the path's end": "Sn144 5.90 8.30 18.45; Sn147 2.66 10.10 18.46; Sn150 5.26 11.93 18.50; O161 4.06 10.86 19.84; H166 2.10 9.35 21.11; H167 -1.90 8.65 22.14; O174 5.51 8.41 20.51; H175 4.85 7.66 20.64; Sn181 4.70 9.96 21.66; C182 -2.75 8.10 22.53; H183 -3.32 8.72 23.22; H184 -2.39 7.22 23.06; H185 -3.38 7.77 21.71; C186 5.63 7.48 23.37; N187 5.36 8.90 23.29; C188 5.11 9.46 24.61; H189 4.76 6.91 23.73; H190 5.94 7.08 22.41; H191 6.44 7.29 24.08; H192 4.77 10.49 24.54; H193 6.03 9.45 25.22; H194 4.35 8.89 25.17; C195 4.73 13.00 22.08; N196 5.41 11.73 22.27; C197 6.59 11.86 23.10; H198 3.93 12.91 21.35; H199 5.43 13.76 21.71; H200 4.30 13.37 23.03; H201 6.35 12.27 24.10; H202 7.07 10.89 23.25; H203 7.32 12.53 22.64; C204 2.20 8.66 23.03; N205 2.53 9.68 22.03; C206 1.86 10.97 22.31; H207 2.70 7.73 22.78; H208 2.52 8.99 24.02; H209 1.12 8.49 23.03; H210 2.03 11.65 21.48; H211 0.79 10.81 22.42; H212 2.26 11.41 23.23"}, "notes_on_the_results": {"doubts": ["By the path's end, H166–N205 formed, and O162–H166 parted too. The equation doesn't show that, and the energies include it.", "Another proposed path, which might be lower, came to nothing in DFT. It reacted in another way first.", "One of the potential's lowest adsorbed complexes reacted as DFT relaxed it, by this step or another, so there may be a way with no barrier, or a deeper well before the saddle."]}, "run_times": ["search for the step's paths with the learned potential PET-MAD and D3(BJ) (212 atoms): 11,528 s on 16 vCPUs (AMD EPYC).", "first guesses at the step's saddles with the learned potential PET-MAD and D3(BJ) (212 atoms): 804 s on 16 vCPUs (AMD EPYC).", "searches for saddles and their ends with a learned potential, and not DFT, 3 runs (212 atoms): 53 to 404 s each on one shared H100.", "turning groups about their bonds, with no energies: 3 s on 4 vCPUs (Intel Xeon).", "relaxations with a learned potential, and not DFT, 2 runs (207 to 212 atoms): 32 to 36 s each on one shared H100.", "checks of the proposed structures with the learned potential PET-MAD and D3(BJ), 2 runs (212 atoms): 77 to 487 s each on 8 vCPUs (Intel Xeon).", "r²SCAN+rVV10 relaxation in our DFT code, with the learned potential PET-MAD choosing the steps, 10 runs (180 to 212 atoms): 66 to 776 s each on 16 vCPUs (AMD EPYC, Intel Xeon).", "r²SCAN+rVV10 single point in our DFT code, with a search for lower electronic states, 13 runs (180 to 212 atoms): 106 to 945 s each on 16 vCPUs (AMD EPYC, AMD EPYC 9755, Intel Xeon, Intel Xeon 6975P-C, Intel Xeon Platinum 8259CL).", "r²SCAN+rVV10 relaxation of a molecule in our DFT code, with the learned potential PET-MAD choosing the steps (32 atoms): 41 s on 16 vCPUs (Intel Xeon).", "r²SCAN+rVV10 single point of a molecule in our DFT code, with a search for lower electronic states (32 atoms): 67 s on 16 vCPUs (Intel Xeon).", "r²SCAN+rVV10 search for saddles and their ends in our DFT code, with the learned potential PET-MAD choosing the steps (212 atoms): 5,282 s on 16 vCPUs (AMD EPYC).", "search for the lowest product with the learned potential PET-MAD and D3(BJ) (212 atoms): 1,596 s on 16 vCPUs (AMD EPYC).", "relaxations with the learned potential PET-MAD and D3(BJ) (207 atoms): 454 s on 16 vCPUs (AMD EPYC).", "r²SCAN+rVV10 relaxation of a molecule in our DFT code, with the learned potential PET-MAD choosing the steps, 2 runs (5 atoms): 20 to 21 s each on 8 vCPUs (AMD EPYC).", "r²SCAN+rVV10 single point of a molecule in our DFT code, with a search for lower electronic states, 2 runs (5 atoms): 20 s each on 8 vCPUs (AMD EPYC).", "rev-vdW-DF2 single point in our DFT code, with a search for lower electronic states, 2 runs (180 to 207 atoms): 101 to 577 s each on 16 vCPUs (AMD EPYC, Intel Xeon Platinum 8488C).", "RPBE single point in our DFT code, with a search for lower electronic states, 2 runs (180 to 207 atoms): 91 to 224 s each on 16 vCPUs (AMD EPYC, Intel Xeon).", "HSE06-D3(BJ) single point in our DFT code, with a search for lower electronic states (207 atoms): 27 s on one H100.", "rev-vdW-DF2 single point of a molecule in our DFT code, with a search for lower electronic states (32 atoms): 23 s on 16 vCPUs (AMD EPYC).", "RPBE single point of a molecule in our DFT code, with a search for lower electronic states (32 atoms): 79 s on 16 vCPUs (Intel Xeon).", "HSE06-D3(BJ) single point of a molecule in our DFT code, with a search for lower electronic states (32 atoms): 16 s on one H100.", "rev-vdW-DF2 single point of a molecule in our DFT code, with a search for lower electronic states (5 atoms): 27 s on 8 vCPUs (Intel Xeon).", "RPBE single point of a molecule in our DFT code, with a search for lower electronic states (5 atoms): 16 s on 8 vCPUs (Intel Xeon).", "HSE06-D3(BJ) single point of a molecule in our DFT code, with a search for lower electronic states (5 atoms): 14 s on 8 vCPUs (Intel Xeon).", "HSE06-D3(BJ) single point in our DFT code, with a search for lower electronic states (180 atoms): 17 s on one H200.", "rev-vdW-DF2 single points on 4 structures in our DFT code, with a search for lower electronic states (212 atoms): 942 s on 16 vCPUs (Intel Xeon).", "RPBE single points on 4 structures in our DFT code, with a search for lower electronic states (212 atoms): 452 s on 16 vCPUs (Intel Xeon).", "HSE06-D3(BJ) single points on 4 structures in our DFT code, with a search for lower electronic states (212 atoms): 85 s on one H100.", "r²SCAN+rVV10 force constants by finite differences in our DFT code, 6 runs (32 to 212 atoms): 670 to 1,255 s each on 16 vCPUs (AMD EPYC, Intel Xeon).", "r²SCAN+rVV10 force constants by finite differences in our DFT code (5 atoms): 125 s on 8 vCPUs (Intel Xeon)."]}